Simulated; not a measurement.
{"formula": "CoGa2IO8", "space_group": "Cmmm", "property": "magnetic ground state among collinear orders", "method": {"name": "r²SCAN", "program": "dft", "known_error": "On insulators without a U in our tests, it told rightly whether a magnet has a net moment or is an antiferromagnet in 124 of 135, missed measured ordered moments by 0.4 μB on average, and gave an order to 9 of 22 that really have none. Its competing phases and elements may have used any of our builds. Put on one zero, their energies agreed within 0.13 meV per atom in nine of ten, but about one magnetic run in fifty ended in another state."}, "notes": ["The values leave out spin–orbit coupling."], "caution": "Some of these results are doubtful; see the notes after them.", "structure": {"cell": {"a": 6.276, "b": 6.661, "c": 5.843}, "sites": [["Co", "2a", 0, 0, 0], ["Ga", "4l", 0, 0.5, 0.2355], ["I", "2d", 0, 0, 0.5], ["O", "4g", 0.2993, 0, 0], ["O", "4h", 0.3049, 0, 0.5], ["O", "8n", 0, 0.1846, 0.2542]], "relaxed_in": "r²SCAN", "starting_structure": "a calculated one from the Alexandria database"}, "values": {"magnetic_order": "none", "kind_of_order_is_decided_in_this_method": false, "net_moment_μB_per_formula_unit": 0.0, "list_of_orders": [{"order": "spins opposed in half of the Co–Co pairs at 4.54 Å and all at 6.03 Å (2.9 μB on Co)", "energy_meV_per_magnetic_atom": -36}, {"order": "spins opposed in half of the Co–Co pairs at 4.54 Å and none at 6.03 Å (2.9 μB on Co)", "energy_meV_per_magnetic_atom": -26}, {"order": "spins opposed in none of the Co–Co pairs at 4.54 Å and all at 6.03 Å (2.9 μB on Co)", "energy_meV_per_magnetic_atom": -10.8}, {"order": "spins opposed in all of the Co–Co pairs at 4.54 Å and all at 6.03 Å (2.9 μB on Co)", "energy_meV_per_magnetic_atom": -9.8}, {"order": "parallel spins (2.9 μB on Co)", "energy_meV_per_magnetic_atom": 0}]}, "ground_state": {"method": "r²SCAN", "program": "dft", "energy_above_hull_meV_per_atom": 37}, "notes_on_the_results": {"notes": ["By their coarse meshes of k-points, the list's energies can be several meV off.", "A rougher run with a net moment of 2 μB held in the primitive cell lay 23 meV per atom lower, so a state with moments probably lies lower. In the run that had moments, the largest on an atom was 1.70 μB.", "This is the lowest state found from seven collinear starts. The list's distances and energies, per Co, are from rougher runs with fewer k-points, on the structure relaxed from parallel spins. With the two compared states relaxed and with the full k-points, this state lies 99 meV per Co below parallel spins. Of the final runs with clear moments, the lowest is antiferromagnetic, with moments of up to 2.9 μB, and lies 63 meV per Co above the ground state. The list leaves out further states, from −0.1 up.", "At its size, the gap in r²SCAN is typically 20 to 40% too narrow, by our tests, and can be under half the real one."]}}